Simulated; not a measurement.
{"formula": "SrVSi2O7", "space_group": "Cmcm", "property": "band gap and magnetic moments under pressure", "method": {"name": "r²SCAN+U (U = 1 eV on V), from cells of slightly less and more volume with the shape and atoms relaxed, at 0 K", "program": "dft", "known_error": "In our tests of r²SCAN on nine mostly stiff crystals without moments, the gap's dE/d ln V was on average 1.0 eV from the measured one and its dE/dP 7 meV per GPa, though a soft crystal's error per GPa can be many times that, and those tests say nothing of a magnet's slopes."}, "notes": ["The remaining notes are on the crystal's structure and ground state.", "r²SCAN+U can choose the wrong magnetic order, or give one to a crystal that really has none.", "A U can give moments to a compound with one d electron that really has none, as it does the metal SrVO₃, and VO₂, whose ions really pair."], "caution": "Some of these results are doubtful; see the notes after them.", "structure": {"cell": {"a": 5.311, "b": 14.596, "c": 7.034}, "sites": [["Sr", "4c", 0, 0.2957, 0.25], ["V", "4c", 0, 0.6076, 0.25], ["Si", "8f", 0, 0.1086, 0.5237], ["O", "4a", 0, 0, 0], ["O", "4c", 0, 0.4976, 0.25], ["O", "4c", 0, 0.8617, 0.25], ["O", "16h", 0.2523, 0.1537, 0.062]], "relaxed_in": "r²SCAN+U (U = 1 eV on V)", "starting_structure": "a measured one from the Crystallography Open Database"}, "values": {"gap_slope_with_pressure_meV_per_GPa": -3.7, "gap_slope_with_log_volume_eV": 0.35, "least_direct_gap_slope_with_log_volume_eV": 0.13, "log_moment_slope_with_log_volume": 0.27, "hydrostatic_bulk_modulus_GPa": 94.7}, "ground_state": {"method": "r²SCAN+U", "program": "dft", "energy_above_hull_meV_per_atom": 0, "band_gap_eV": 2.79, "magnetic_order": "antiferromagnetic"}, "notes_on_the_results": {"notes": ["With 2% less and more volume (steps of 0.02 in ln V), and the shape and atoms relaxed, in the same magnetic order, the pressure changes by +1.99 and −1.79 GPa, which is a bulk modulus of 94.7 GPa. Each 1% of volume changes a by 0.22%, b by 0.59% and c by 0.20%.", "The r²SCAN+U gap changes by −8 meV when squeezed and by +6 meV when stretched, so dE/d ln V is 0.35 eV and dE/dP is −3.7 meV per GPa.", "The least direct gap changes by −3 meV when squeezed and by +2 meV when stretched, so its dE/d ln V is 0.13 eV and its dE/dP is −1.4 meV per GPa.", "The integral of the spin density's size, which is 0.12 μB per atom, changes by −0.55% when squeezed and by +0.52% when stretched, so d ln m/d ln V is 0.27.", "A slope of under 1 eV in the volume is within the method's error, so even its sign is unsure."]}, "run_times": {"this_property": ["r²SCAN+U relaxation in a fixed cell, 7 runs (44 atoms, 72 k-points, spin-polarised): from 47 s (2 steps) to 93 s (6 steps) on 16 vCPUs (AMD EPYC), summing to 7.6 min.", "r²SCAN+U single point with band energies, 3 runs (44 atoms, 72 k-points, bands at 42 k-points, spin-polarised): 45 to 61 s each on 16 vCPUs (AMD EPYC), summing to 2.6 min.", "Together these used 2.7 vCPU-hours."]}}